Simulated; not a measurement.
{"formula": "FeRhAs6", "space_group": "C2/m", "property": "relaxed structure and formation energy", "method": {"name": "r²SCAN", "program": "dft", "known_error": "On magnetic metals in our tests, it missed measured formation enthalpies by 0.08 eV per atom and volumes by 2% on average. Its competing phases and elements may have used any of our builds. Put on one zero, their energies agreed within 0.13 meV per atom in nine of ten, but about one magnetic run in fifty ended in another state."}, "notes": ["A learned potential took the relaxation's first steps, and DFT finished it. No distortion of lower symmetry was looked for, except any that an order of spins or orbitals brings, so the crystal may be unstable against one.", "The hull is built from a list of measured and predicted phases of these elements, in the same method. Most of those were relaxed by a learned potential and then loosely by DFT, which in a few left the potential's cell as it was.", "In our tests the cohesive energies of 22 transition metals missed by 0.4 eV per atom on average, and a compound carries its elements' errors in proportion.", "A label such as As1 counts that element's sites, in the structure's order.", "Our list of phases has no other structure of this formula, so none was compared.", "r²SCAN puts the magnetic metals Cr, Fe and Co too low in energy beside many of their compounds, so one that has been made can seem unstable, most of all where that element is among its competing phases. In our tests, the formation energies of CoSb, Co₂P, Zr₂Co, HfCo₂, FeGe, FeSi and Cr₃Si lay about 0.1 to 0.2 eV per atom above measured ones, but those of Pt's alloys with Cr or Fe (CrPt₃, FePt, FePt₃ and Fe₃Pt) lay about as far below.", "r²SCAN can give a metal moments that are too large, or that the real one lacks, and can choose the wrong order."], "caution": "Some of these results are doubtful; see the notes after them.", "structure": {"cell": {"a": 11.876, "b": 8.405, "c": 8.399, "beta": 134.99}, "sites": [["Fe", "4e", 0.25, 0.25, 0], ["Rh", "4f", 0.25, 0.25, 0.5], ["As", "4i", 0.1439, 0, 0.2957], ["As", "4i", 0.1515, 0, 0.9979], ["As", "8j", 0.0054, 0.3473, 0.6534], ["As", "8j", 0.1532, 0.3524, 0.1476]], "relaxed_in": "r²SCAN", "before_relaxation": {"source": "a calculated one from the Alexandria database", "space_group": "C2/m", "cell": {"a": 11.89, "b": 8.446, "c": 8.435, "beta": 134.78}, "sites": [["Fe", "4e", 0.25, 0.25, 0], ["Rh", "4f", 0.25, 0.25, 0.5], ["As", "4i", 0.1462, 0, 0.2922], ["As", "4i", 0.1519, 0, 0.9919], ["As", "8j", 0.0086, 0.3464, 0.6581], ["As", "8j", 0.154, 0.3505, 0.1452]]}}, "values": {"formation_energy_eV_per_atom": -0.288, "energy_above_hull_meV_per_atom": 9, "cohesive_energy_eV_per_atom": 3.7, "band_gap_eV": 0.0, "states_at_fermi_level_per_eV_per_atom": 0.05, "unenhanced_sommerfeld_coefficient_mJ_per_K2_per_mol_of_atoms": 0.12, "density_g_per_cm3": 6.81, "volume_Å3_per_atom": 18.53, "magnetic_order": "antiferromagnetic", "kind_of_order_is_decided_in_this_method": true, "net_moment_μB_per_formula_unit": 0.0, "dimensions_of_bonding": 3, "is_polar": false, "nearest_neighbours_Å": {"Fe–As": 2.37, "Rh–As": 2.43}, "neighbours": {"Fe": "6 As (4 at 2.37 and 2 at 2.40 Å) [FeAs₆ octahedron, angles 83 to 97°]", "Rh": "6 As (2 at 2.43 and 4 at 2.45 Å) [RhAs₆ octahedron, angles 83 to 97°]", "As1": "2 Rh at 2.43 Å and 2 As at 2.48 and 2.57 Å", "As2": "2 Fe at 2.40 Å and 2 As at 2.48 and 2.57 Å", "As3": "1 Fe at 2.37 Å, 1 Rh at 2.45 Å and 2 As at 2.49 and 2.57 Å", "As4": "1 Fe at 2.37 Å, 1 Rh at 2.45 Å and 2 As at 2.48 and 2.57 Å"}, "lowest_mixture_of_other_formulas": [{"formula": "RhAs3", "space_group": "Im-3", "share_of_atoms": 0.5, "formation_energy_eV_per_atom": -0.493, "structure_is_from": "the Materials Project"}, {"formula": "FeAs2", "space_group": "Pnnm", "share_of_atoms": 0.375, "formation_energy_eV_per_atom": -0.134, "structure_is_from": "the Materials Project"}, {"formula": "As", "share_of_atoms": 0.125}], "energy_above_that_mixture_meV_per_atom": 9}, "notes_on_the_results": {"notes": ["The states at the Fermi level are averaged over about 0.1 eV. Its bands overlap so little that this average may be what gives it most of them, so they and the Sommerfeld coefficient are only rough.", "Through its 6 As, Fe shares corners with 2 Fe (Fe–As–Fe 122°) and 4 Rh. Through its 6 As, Rh shares corners with 4 Fe and 2 Rh (Rh–As–Rh 120°).", "The formation energy is relative to ferromagnetic bcc Fe, fcc Rh and black As (not its usual form).", "The relaxed crystal is itself among the listed phases, one from Alexandria.", "It has no gap, as the valence and conduction bands overlap, by at least 0.08 eV.", "Its bands, in r²SCAN, touch or overlap only slightly, and that functional can close a real gap."]}, "run_times": {"relaxation_and_ground_state": ["The learned potential PET-OMat, first guess at the structure, which DFT may not use (16 atoms): 12 s on 4 vCPUs (AMD EPYC).", "r²SCAN single point, 2 runs (16 atoms): 26 s (105 k-points, light settings) and 29 s (32 k-points, spin-polarised) on 4 vCPUs (Intel Xeon).", "r²SCAN single point, 19 runs (spin-polarised): from 8 s (16 atoms, 126 k-points, light settings) to 97 s (32 atoms, 144 k-points) on 16 vCPUs, summing to 11 min.", "r²SCAN relaxation (16 atoms, 5×5×5 k-mesh, spin-polarised, 6 steps): 67 s on 16 vCPUs (Intel Xeon).", "r²SCAN single point with band energies, 3 runs (32 atoms, 144 k-points, spin-polarised): from 1.7 min (bands at 40 k-points) to 3.4 min (bands at 39 k-points) on 16 vCPUs, summing to 7.4 min.", "Together these used 5.3 vCPU-hours."]}}